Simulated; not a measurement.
{"material": "amorphous SiO₂/largely crystalline HfO₂ with an oxide layer of 50% In and 50% Nd", "family": "dipole layers between amorphous silica and largely crystalline hafnia", "design": {"dopant": "Nd", "codopant": "In", "share": 50}, "added_cations_1e14_per_cm2": {"In": 3.63, "Nd": 3.63}, "method": "Learned potentials made this structure. NEP89 quenched the two films, and PET-MAD relaxed them, and then, with every mass set to 25 u, melted the middle of the stack at 5000 K, held it at 3200 K for 4.5 ps, cooled it to 1400 K in 9 ps and then to 100 K, and relaxed it. r²SCAN in our DFT code at 500 eV (PAW, Γ point, dipole correction) then relaxed it for up to 12 steps, towards 0.12 eV/Å. Atoms tagged 0 stayed where the potentials put them, and those tagged 2 moved as one body. The undoped stacks' and crystalline oxides' values were calculated beforehand in our DFT code, with the same PAW files. A threshold shift is the vacuum step of a blank, which is the same stack with a layer of HfO₂, less this stack's. The learned potential is poor for open 4f shells, so it melted La in place of Nd, and only the DFT relaxation tells the two apart. There Nd is trivalent, with its 4f electrons held in the core, so their levels are left out of the gap.", "check_against_measurements": "This method missed its check: for six elements, differences between mean shifts were 0.32 V off, where 0.25 was allowed and predicting no change gives 0.44. That supports a large change's direction, and not its size. The other quantities are unchecked. No measured shift was compared for In. No measured shift was compared for Nd.", "limits": "There is no silicon channel, gate metal or fixed charge, and the layer was put at the interface by hand. The potentials have no explicit long-range electrostatics. PET-MAD's energies favour large dipoles more than r²SCAN's do, so it probably exaggerates differences between layers. The slab's free faces can set its gap. The melt's height is fixed by an assumed volume for each oxide, which the added thickness mostly repeats.", "note": "This is one small glass. Its step scatters from glass to glass by 0.6 to 1.2 V, depending on the layer, so only the mean of many is a prediction. A state's shares are as our DFT code divides it among the atoms, and another division would give other shares.", "caution": "Some of these results are doubtful; see the notes after them.", "zero_of_the_shifts": "The blank only adds HfO₂ to HfO₂, which should shift nothing, yet its vacuum step lies 0.26 ± 0.05 V from that of the stack with no layer, for an unknown cause. So the zero of these shifts is unsure by about that much, and those from the blank were mostly more negative than the measured ones.", "threshold_shift_of_all_cells_V": {"mean": -0.443, "standard_error": 0.072, "cells": 127, "mean_from_the_stack_with_no_layer": -0.181}, "r2SCAN": {"vacuum_step_hafnia_less_silica_eV": 0.617, "slab_gap_eV": 2.855, "highest_filled_state_shares": {"Si": 0.01, "O": 0.95, "Hf": 0.02, "Nd": 0.01, "In": 0.01}, "lowest_empty_state_shares": {"Si": 0.31, "O": 0.6, "Hf": 0.0, "Nd": 0.0, "In": 0.08}, "threshold_shift_V": -2.396, "largest_force_left_eV_per_angstrom": 0.067, "dopants": {"In": {"effective_coordination_number": 4.56, "oxygen_bond_angstrom": 2.1, "share_of_its_oxygens_on_Si": 0.19, "share_of_its_oxygens_on_Hf": 0.75}, "Nd": {"effective_coordination_number": 4.99, "oxygen_bond_angstrom": 2.363, "share_of_its_oxygens_on_Si": 0.45, "share_of_its_oxygens_on_Hf": 0.55}}, "Si_O_Si_bridges": 42, "oxygens_on_one_Si": 11, "O_O_bonds": 0}, "structure_from_the_learned_potentials": {"cell_angstrom": [10.5, 10.5, 29.0], "elements": "Si O O Si O O O O O O O O O O Si O O O O Si O Si O Si O O O Si O O Si O Si Si O O O O O Si O O Si Si Si Si Si O O O O O O Si Si O O O Si Si Si Si O O O O O O Si Si O O O O O Hf O O Hf Hf O O O Hf Hf O Hf O Hf O O Hf O O O O O O O O O O Hf Hf O Hf O Hf Hf Hf O O Hf O O O O O O O O Hf O O O O O O Hf O O Hf O Hf Hf O Hf O Hf Hf Hf O O O O O O Nd O O O In O O O In In O O Nd Nd O In Nd", "tags": "01100000110010110111111101010010011001101110101111100110110000110000011012222112121222122211122222122121112111112111221112112121122211112221212211111111111111111111", "positions_angstrom": [[5.218, 5.362, 7.834], [2.561, 6.312, 9.633], [8.241, 3.928, 9.317], [4.324, 3.213, 5.945], [1.137, 1.319, 5.76], [6.629, 0.207, 5.963], [0.399, 10.289, 7.915], [4.559, 6.758, 7.275], [10.384, 5.648, 9.741], [1.225, 3.078, 12.73], [2.836, 3.386, 5.303], [2.194, 7.564, 6.491], [0.761, 8.211, 9.857], [7.838, 1.337, 8.08], [1.095, 2.464, 8.965], [7.983, 6.605, 9.152], [4.456, 1.588, 6.074], [5.867, 8.246, 13.375], [3.628, 5.212, 11.766], [7.562, 8.109, 9.601], [5.077, 5.399, 9.459], [4.769, 9.525, 9.148], [4.464, 10.345, 10.495], [4.866, 1.182, 11.373], [0.028, 6.51, 5.342], [8.854, 9.127, 9.361], [10.154, 7.907, 7.496], [1.072, 6.648, 10.273], [5.563, 3.87, 5.069], [4.366, 4.037, 7.367], [1.078, 3.691, 14.286], [4.326, 9.26, 6.122], [7.028, 4.199, 5.77], [8.994, 5.343, 8.909], [6.126, 8.56, 8.991], [3.38, 8.829, 8.487], [7.637, 2.713, 5.979], [4.686, 7.487, 10.997], [3.506, 1.628, 12.221], [1.472, 2.885, 6.039], [1.946, 5.103, 14.064], [6.513, 5.919, 12.073], [6.015, 7.432, 12.027], [0.607, 7.782, 6.172], [2.512, 5.984, 12.827], [0.201, 0.11, 6.293], [0.732, 10.16, 13.487], [6.669, 3.552, 13.69], [10.341, 8.958, 12.912], [7.281, 8.223, 11.21], [1.104, 0.529, 12.089], [1.792, 2.91, 7.631], [9.182, 0.542, 5.982], [3.976, 6.136, 10.427], [8.474, 2.26, 9.305], [9.522, 5.233, 7.392], [5.312, 2.557, 10.617], [1.884, 2.329, 10.289], [10.381, 8.952, 8.728], [7.81, 1.194, 6.478], [5.103, 0.162, 6.515], [3.623, 8.076, 7.061], [10.074, 2.323, 8.793], [8.384, 1.577, 10.709], [5.194, 0.178, 8.123], [0.514, 9.245, 5.458], [6.644, 5.122, 7.066], [0.252, 3.848, 5.566], [9.777, 5.136, 5.805], [1.937, 1.888, 11.939], [10.093, 4.132, 14.752], [8.309, 4.967, 5.083], [4.914, 10.324, 18.075], [5.453, 8.46, 22.107], [5.454, 5.741, 21.922], [1.956, 6.996, 23.504], [1.955, 5.742, 21.922], [2.046, 1.993, 18.156], [9.127, 5.653, 19.663], [5.451, 1.74, 23.496], [7.11, 9.814, 20.264], [3.701, 0.447, 23.86], [4.469, 2.412, 17.019], [7.202, 9.578, 22.393], [0.203, 4.333, 22.41], [1.95, 3.216, 22.114], [3.75, 8.537, 18.414], [7.2, 2.888, 23.93], [8.95, 1.74, 23.498], [8.953, 3.219, 22.117], [0.055, 1.776, 19.765], [3.629, 3.411, 18.55], [6.865, 1.632, 18.984], [7.202, 8.142, 23.926], [1.946, 0.492, 21.909], [8.957, 5.747, 21.928], [8.95, 0.494, 21.909], [1.955, 8.462, 22.106], [1.944, 7.348, 17.929], [0.2, 2.887, 23.931], [5.451, 0.49, 21.908], [5.111, 4.751, 18.185], [3.703, 4.33, 22.402], [1.934, 0.655, 19.757], [0.22, 4.453, 20.211], [5.35, 5.882, 19.743], [3.704, 8.144, 23.925], [1.931, 5.919, 19.715], [9.258, 0.088, 16.104], [0.267, 3.077, 18.265], [0.286, 7.012, 19.953], [3.658, 4.579, 20.308], [5.454, 6.994, 23.505], [0.037, 9.006, 16.355], [4.081, 8.51, 16.301], [5.681, 7.66, 18.796], [7.2, 0.446, 23.865], [3.706, 5.699, 23.877], [3.139, 7.248, 13.506], [5.142, 0.501, 15.316], [7.2, 10.102, 16.719], [3.704, 9.579, 22.389], [7.235, 5.102, 20.187], [3.58, 7.066, 19.861], [7.204, 5.699, 23.882], [1.917, 4.516, 18.211], [8.954, 8.465, 22.114], [0.404, 9.722, 20.226], [0.229, 8.542, 18.512], [5.453, 3.215, 22.111], [0.211, 5.7, 23.886], [1.95, 1.74, 23.497], [7.701, 10.284, 14.361], [5.379, 0.52, 19.896], [6.136, 1.333, 17.098], [10.217, 0.623, 14.328], [0.205, 9.581, 22.39], [0.198, 0.446, 23.866], [8.956, 6.997, 23.511], [5.951, 8.958, 15.251], [7.202, 4.333, 22.408], [2.048, 9.865, 18.182], [3.701, 2.888, 23.926], [0.208, 8.143, 23.924], [7.456, 2.318, 15.978], [9.225, 4.428, 17.969], [8.975, 7.209, 18.385], [2.812, 0.876, 16.112], [9.965, 1.73, 16.996], [1.876, 2.746, 15.28], [3.668, 9.761, 20.253], [6.522, 1.577, 14.148], [6.051, 0.691, 12.329], [9.145, 9.881, 18.22], [1.25, 6.36, 11.837], [5.902, 4.023, 11.891], [8.77, 0.651, 19.784], [3.835, 1.868, 19.913], [6.978, 7.548, 16.082], [8.173, 4.467, 15.799], [8.511, 10.216, 12.236], [2.047, 9.858, 14.368], [7.398, 8.444, 18.006], [1.99, 7.734, 15.44]]}, "structure_after_r2SCAN": {"cell_angstrom": [10.5, 10.5, 29.0], "elements": "Si O O Si O O O O O O O O O O Si O O O O Si O Si O Si O O O Si O O Si O Si Si O O O O O Si O O Si Si Si Si Si O O O O O O Si Si O O O Si Si Si Si O O O O O O Si Si O O O O O Hf O O Hf Hf O O O Hf Hf O Hf O Hf O O Hf O O O O O O O O O O Hf Hf O Hf O Hf Hf Hf O O Hf O O O O O O O O Hf O O O O O O Hf O O Hf O Hf Hf O Hf O Hf Hf Hf O O O O O O Nd O O O In O O O In In O O Nd Nd O In Nd", "tags": "01100000110010110111111101010010011001101110101111100110110000110000011012222112121222122211122222122121112111112111221112112121122211112221212211111111111111111111", "positions_angstrom": [[5.218, 5.362, 7.834], [2.56, 6.293, 9.612], [8.256, 3.914, 9.314], [4.324, 3.213, 5.945], [1.137, 1.319, 5.76], [6.629, 0.207, 5.963], [0.399, 10.289, 7.915], [4.559, 6.758, 7.275], [10.389, 5.65, 9.733], [1.169, 2.976, 12.532], [2.836, 3.386, 5.303], [2.194, 7.564, 6.491], [0.779, 8.199, 9.83], [7.838, 1.337, 8.08], [1.116, 2.391, 8.954], [7.98, 6.596, 9.143], [4.456, 1.588, 6.074], [5.807, 8.154, 13.337], [3.633, 5.15, 11.734], [7.568, 8.101, 9.601], [5.073, 5.383, 9.445], [4.774, 9.511, 9.142], [4.426, 10.326, 10.469], [4.875, 1.156, 11.323], [0.028, 6.51, 5.342], [8.852, 9.117, 9.346], [10.154, 7.907, 7.496], [1.08, 6.638, 10.274], [5.563, 3.87, 5.069], [4.366, 4.037, 7.367], [1.044, 3.485, 14.133], [4.326, 9.26, 6.122], [7.028, 4.199, 5.77], [9.0, 5.334, 8.92], [6.138, 8.559, 8.971], [3.38, 8.829, 8.487], [7.637, 2.713, 5.979], [4.674, 7.463, 10.966], [3.545, 1.595, 12.212], [1.472, 2.885, 6.039], [1.927, 4.896, 13.99], [6.518, 5.875, 11.972], [6.012, 7.385, 11.985], [0.607, 7.782, 6.172], [2.505, 5.864, 12.83], [0.201, 0.11, 6.293], [0.662, 9.995, 13.386], [6.604, 3.444, 13.659], [10.285, 8.834, 12.707], [7.271, 8.221, 11.202], [1.19, 0.371, 12.054], [1.792, 2.91, 7.631], [9.182, 0.542, 5.982], [3.965, 6.107, 10.42], [8.492, 2.241, 9.317], [9.522, 5.233, 7.392], [5.306, 2.531, 10.562], [1.955, 2.089, 10.212], [10.381, 8.952, 8.728], [7.81, 1.194, 6.478], [5.103, 0.162, 6.515], [3.623, 8.076, 7.061], [10.09, 2.317, 8.792], [8.416, 1.529, 10.705], [5.194, 0.178, 8.123], [0.514, 9.245, 5.458], [6.644, 5.122, 7.066], [0.252, 3.848, 5.566], [9.777, 5.136, 5.805], [1.968, 1.75, 11.889], [10.063, 3.94, 14.577], [8.309, 4.967, 5.083], [4.749, 10.159, 17.959], [5.277, 8.231, 21.984], [5.279, 5.512, 21.799], [1.781, 6.767, 23.381], [1.78, 5.513, 21.799], [1.871, 1.806, 18.026], [8.942, 5.462, 19.542], [5.275, 1.511, 23.373], [6.943, 9.588, 20.097], [3.526, 0.218, 23.737], [4.318, 2.241, 16.91], [7.026, 9.349, 22.27], [0.028, 4.104, 22.287], [1.775, 2.986, 21.991], [3.577, 8.336, 18.343], [7.024, 2.658, 23.807], [8.774, 1.511, 23.375], [8.777, 2.99, 21.994], [-0.113, 1.572, 19.636], [3.447, 3.234, 18.422], [6.68, 1.476, 18.919], [7.026, 7.913, 23.803], [1.771, 0.263, 21.786], [8.781, 5.518, 21.805], [8.774, 0.264, 21.786], [1.779, 8.233, 21.983], [1.786, 7.161, 17.814], [0.025, 2.658, 23.808], [5.276, 0.26, 21.785], [4.885, 4.604, 18.054], [3.527, 4.101, 22.28], [1.754, 0.454, 19.631], [0.032, 4.241, 20.072], [5.168, 5.684, 19.63], [3.529, 7.915, 23.802], [1.758, 5.711, 19.606], [9.109, -0.099, 15.989], [0.104, 2.897, 18.158], [0.125, 6.805, 19.828], [3.478, 4.364, 20.183], [5.278, 6.765, 23.382], [-0.134, 8.779, 16.218], [3.91, 8.365, 16.222], [5.479, 7.468, 18.698], [7.024, 0.217, 23.742], [3.531, 5.47, 23.754], [3.123, 7.093, 13.566], [4.985, 0.341, 15.232], [7.048, 9.957, 16.647], [3.528, 9.35, 22.266], [7.056, 4.896, 20.046], [3.389, 6.866, 19.78], [7.028, 5.47, 23.76], [1.734, 4.326, 18.071], [8.778, 8.236, 21.992], [0.242, 9.512, 20.09], [0.054, 8.336, 18.395], [5.278, 2.985, 21.988], [0.035, 5.471, 23.763], [1.774, 1.511, 23.374], [7.591, 10.181, 14.322], [5.183, 0.346, 19.795], [5.982, 1.182, 17.035], [10.053, 0.436, 14.139], [0.029, 9.352, 22.268], [0.023, 0.216, 23.743], [8.78, 6.768, 23.388], [5.785, 8.789, 15.228], [7.027, 4.104, 22.285], [1.892, 9.693, 18.031], [3.525, 2.659, 23.803], [0.032, 7.914, 23.801], [7.289, 2.178, 15.915], [9.084, 4.29, 17.803], [8.768, 7.08, 18.353], [2.736, 0.659, 16.086], [9.81, 1.579, 16.837], [1.816, 2.426, 15.024], [3.496, 9.561, 20.128], [6.357, 1.45, 14.114], [6.081, 0.637, 12.236], [9.028, 9.742, 18.083], [1.272, 6.305, 11.824], [5.877, 3.984, 11.871], [8.6, 0.465, 19.677], [3.652, 1.672, 19.785], [6.814, 7.406, 16.055], [8.151, 4.236, 15.637], [8.461, 10.184, 12.256], [1.897, 9.684, 14.37], [7.203, 8.336, 18.006], [1.874, 7.611, 15.423]]}, "notes_on_the_results": {"known_limit": "Where our DFT code holds a lanthanide's 4f shell in the core, it uses pslibrary's PAW files with an added f projector. That projector was set by agreement with VASP, so a repeat in VASP isn't wholly independent. "}, "run_times": ["melt and quench of 2 cells with the learned potential PET-MAD, 64 runs (164 atoms): 2,757 to 4,960 s each on 4 vCPUs (AMD EPYC, Intel Xeon).", "r²SCAN relaxation in our DFT code, 127 runs (164 atoms): 118 to 1,465 s each on 16 vCPUs (AMD EPYC, Intel Xeon).", "HSE06 single point in our DFT code, 4 runs (164 atoms): 840 to 1,235 s each on 16 vCPUs (Intel Xeon)."]}